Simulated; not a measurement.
{"formula": "LaIrP", "space_group": "I4_1md", "property": "orbital make-up of the electronic states", "method": {"name": "r²SCAN, with Löwdin's projections of the states", "program": "our DFT code", "known_error": "In our tests on 61 crystals, our DFT code and VASP agreed within 0.05 eV on a centre and 1 point on a share nine times in ten, but another choice of orbitals often changes a share by 10 to 60% of itself, and typically moves a centre by 0.1 eV, or by 0.3 for an early metal's d and 0.7 for a metal's p."}, "notes": ["Our DFT code projects the states on free atoms' orbitals, made orthogonal by Löwdin's method, and our own script averages over energy, so counts and shares are approximate.", "A shell's centre is the mean energy of the middle 80% of its filled states, over all its element's atoms, and its marks are the means around their 10% and 90% points. Its count includes its share of the bonds, so a formally empty shell has one too.", "Energies are from the Fermi level, and states are counted down to −12 eV, or −17 for La 5d and P 3p. A shell may have gaps between its marks, so its centre is a mean and needn't be a level. Weight in a distant band can pull a mark far out, and the centre too.", "Densities of states are of both spins, and are converged to about 5%, except beside narrow peaks and in dips. Those at the Fermi level are averaged over about 0.1 eV, so beside a steep edge they take in its tail.", "The rest of the states lies in shells that aren't named, such as most elements' outer s, or in no orbital, as between the atoms. Most metals' empty p shells aren't projected on, so their neighbours' counts and shares take in part of that weight.", "The d shell of La is wide enough to take in part of the neighbours' states, so its weight in the filled states and at the Fermi level can be too high.", "The f shell of La is empty in the free atom, so its count is mixed in from other states, and its weight in the filled states and at the Fermi level depends much on the projection.", "These states are calculated without spin–orbit coupling, which would split Ir 5d.", "The remaining notes are on the crystal's structure and ground state.", "A real form can lie above another if it is made at high pressure or temperature. DFT can also misrank two forms, as r²SCAN puts rutile above anatase, and hcp Co above bcc."], "caution": "The crystal's structure or ground state is in some doubt; see the notes after the results.", "structure": {"cell": {"a": 4.161, "c": 14.307}, "sites": [["La", "4a", 0, 0, 0], ["Ir", "4a", 0, 0, 0.4115], ["P", "4a", 0, 0, 0.5788]], "relaxed_in": "r²SCAN", "starting_structure": "a calculated one from the Materials Project"}, "values": {"filled_shells": {"La 5d": {"electrons_per_atom": 2.1, "centre_eV": -2.99, "lower_mark_eV": null, "upper_mark_eV": -0.5}, "La 4f": {"electrons_per_atom": 0.2, "centre_eV": -1.93, "lower_mark_eV": -5.0, "upper_mark_eV": -0.2}, "Ir 5d": {"electrons_per_atom": 8.1, "centre_eV": -2.74, "lower_mark_eV": -5.1, "upper_mark_eV": -0.9}, "P 3p": {"electrons_per_atom": 3.6, "centre_eV": -4.0, "lower_mark_eV": -6.0, "upper_mark_eV": -0.8}}, "states_at_the_fermi_level_per_eV_per_atom": 0.53, "mean_states_per_eV_per_atom_in_ranges_from_the_fermi_level": {"−1.5 to 0 eV": 0.65, "−0.3 to 0 eV": 0.71, "0 to 0.3 eV": 0.44, "0 to 1.5 eV": 0.54}, "shares_at_the_fermi_level_percent": {"Ir 5d": 35, "La 5d": 27, "P 3p": 24, "La 4f": 5, "the rest": 9}, "states_at_the_fermi_level_per_eV_per_atom_of_its_element": {"La 5d": 0.43, "La 4f": 0.074, "Ir 5d": 0.56, "P 3p": 0.38}}, "ground_state": {"method": "r²SCAN", "program": "our DFT code", "energy_above_hull_meV_per_atom": 36, "magnetic_order": "none"}, "notes_on_the_results": {"notes": ["Part of La 5d lies far down, among the s bands, which pull its lower mark down to −8.6 eV, so that isn't given as a value.", "Within 1.5 eV of the Fermi level the density of states, per eV and atom and averaged over about 0.1 eV, is highest (0.87) at −1.25 eV. Within 1.5 eV of the Fermi level it is lowest (0.38) at −0.70 eV.", "The remaining notes are on the crystal's structure and ground state.", "The crystal lies 36 meV per atom above another structure of this formula, one from Alexandria in space group P2_13."]}, "run_times": {"this_property": ["Our DFT code, r²SCAN single point with density of states (6 atoms, 9×9×9 k-mesh, 17×17×17 k-mesh for the density of states): 22 s on 16 vCPUs (AMD EPYC)."]}}